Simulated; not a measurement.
{"formula": "Pd8Ge2Te", "space_group": "C2/m", "property": "relaxed structure and formation energy", "method": {"name": "r²SCAN", "program": "dft", "known_error": "On alloys and other crystals with few anions or none in our tests, it missed measured formation enthalpies by 0.05 eV per atom and volumes by 1.5% on average. Its competing phases and elements may have used any of our builds. Put on one zero, their energies agreed within 0.13 meV per atom in nine of ten, but about one magnetic run in fifty ended in another state."}, "notes": ["A learned potential took the relaxation's first steps, and DFT finished it. No distortion of lower symmetry was looked for, except any that an order of spins or orbitals brings, so the crystal may be unstable against one.", "The values with spin–orbit coupling rest on a further run, with no atom moved. All the others leave it out.", "The hull is built from a list of measured and predicted phases of these elements, in the same method. Most of those were relaxed by a learned potential and then loosely by DFT, which in a few left the potential's cell as it was.", "In our tests the cohesive energies of 22 transition metals missed by 0.4 eV per atom on average, and a compound carries its elements' errors in proportion.", "The states at the Fermi level are averaged over about 0.1 eV.", "A label such as Pd1 counts that element's sites, in the structure's order.", "Our list of phases has no other structure of this formula, so none was compared."], "structure": {"cell": {"a": 14.922, "b": 3.999, "c": 6.258, "beta": 110.13}, "sites": [["Pd", "4i", 0.094, 0, 0.4663], ["Pd", "4i", 0.1742, 0, 0.9517], ["Pd", "4i", 0.3016, 0, 0.695], ["Pd", "4i", 0.4664, 0, 0.2513], ["Ge", "4i", 0.3118, 0, 0.3117], ["Te", "2a", 0, 0, 0]], "relaxed_in": "r²SCAN", "before_relaxation": {"source": "a calculated one from the Alexandria database", "space_group": "C2/m", "cell": {"a": 14.885, "b": 4.075, "c": 6.298, "beta": 110.42}, "sites": [["Pd", "4i", 0.0949, 0, 0.4671], ["Pd", "4i", 0.1742, 0, 0.9502], ["Pd", "4i", 0.305, 0, 0.702], ["Pd", "4i", 0.4671, 0, 0.2499], ["Ge", "4i", 0.3114, 0, 0.3145], ["Te", "2a", 0, 0, 0]]}}, "values": {"formation_energy_eV_per_atom": -0.404, "energy_above_hull_meV_per_atom": 9, "cohesive_energy_eV_per_atom": 4.3, "band_gap_eV": 0.0, "states_at_fermi_level_per_eV_per_atom": 0.33, "unenhanced_sommerfeld_coefficient_mJ_per_K2_per_mol_of_atoms": 0.78, "density_g_per_cm3": 10.65, "volume_Å3_per_atom": 15.94, "magnetic_order": "none", "formation_energy_with_spin_orbit_eV_per_atom": -0.397, "band_gap_with_spin_orbit_eV": 0.0, "states_at_fermi_level_with_spin_orbit_per_eV_per_atom": 0.33, "dimensions_of_bonding": 3, "is_polar": false, "nearest_neighbours_Å": {"Pd–Ge": 2.45, "Pd–Te": 2.7}, "neighbours": {"Pd1": "2 Ge at 2.56 Å, 1 Te at 2.77 Å and 9 Pd at 2.77 to 3.00 Å", "Pd2": "3 Ge (1 at 2.47 and 2 at 2.64 Å), 1 Te at 2.72 Å and 8 Pd at 2.86 to 2.92 Å", "Pd3": "3 Ge (1 at 2.45 and 2 at 2.61 Å) and 6 Pd at 2.88 to 2.93 Å", "Pd4": "1 Ge at 2.46 Å, 2 Te at 2.70 Å and 7 Pd at 2.77 to 3.00 Å", "Ge": "9 Pd at 2.45 to 2.64 Å", "Te": "8 Pd (4 at 2.70, 2 at 2.72 and 2 at 2.77 Å) [distorted TePd₈ cube]"}, "shortest_distances_of_other_pairs_Å": {"Ge–Ge": 3.99}, "lowest_mixture_of_other_formulas": [{"formula": "Pd3Ge", "space_group": "Pnma", "share_of_atoms": 0.727, "formation_energy_eV_per_atom": -0.439, "structure_is_by_analogy": true}, {"formula": "Pd3Te2", "space_group": "R32", "share_of_atoms": 0.195, "formation_energy_eV_per_atom": -0.398, "structure_is_from": "OQMD"}, {"formula": "Pd5Te", "space_group": "C2/m", "share_of_atoms": 0.078, "formation_energy_eV_per_atom": -0.208, "structure_is_by_analogy": true}], "energy_above_that_mixture_meV_per_atom": 9}, "notes_on_the_results": {"notes": ["The formation energy is relative to fcc Pd (ferromagnetic in r²SCAN, unlike the real metal; the moments lower that metal by about 10 meV per Pd atom), diamond Ge and trigonal Te.", "The relaxed crystal is itself among the listed phases, one from Alexandria.", "No lower state came from starting with parallel spins."]}, "run_times": {"relaxation_and_ground_state": ["The learned potential PET-MAD, first guess at the structure, which DFT may not use (11 atoms): 15 s on 4 vCPUs (AMD EPYC).", "r²SCAN single point, 2 runs (11 atoms): 17 s (60 k-points, spin-polarised) and 18 s (200 k-points, light settings) on 4 vCPUs (AMD EPYC).", "r²SCAN single point, 3 runs (11 atoms): from 10 s (200 k-points, spin-polarised, light settings) to 14 s (512 k-points) on 16 vCPUs (AMD EPYC), summing to 35 s.", "r²SCAN relaxation, 2 runs (11 atoms): 17 s (243 k-points, 6 steps) and 24 s (512 k-points, 4 steps) on 16 vCPUs (AMD EPYC).", "r²SCAN single point with band energies (11 atoms, 288 k-points, bands at 372 k-points): 21 s on 16 vCPUs (AMD EPYC).", "r²SCAN single point with density of states (11 atoms, 135 k-points, 1,080-point k-mesh for the density of states): 12 s on 16 vCPUs (AMD EPYC).", "r²SCAN+SOC single point with density of states (11 atoms, 135 k-points, 1,080-point k-mesh for the density of states): 36 s on 16 vCPUs (AMD EPYC).", "Together these used 42 vCPU-minutes."]}}